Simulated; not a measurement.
{"formula": "Ba2B2O5", "space_group": "P2_1/c", "property": "relaxed structure and formation energy", "method": {"name": "r²SCAN", "program": "dft", "known_error": "On oxides and halides in our tests, it missed measured formation enthalpies by 0.07 eV per atom and volumes by 1% on average. Its competing phases and elements may have used any of our builds. Put on one zero, their energies agreed within 0.13 meV per atom in nine of ten, but about one magnetic run in fifty ended in another state."}, "notes": ["A learned potential took the relaxation's first steps, and DFT finished it. No distortion of lower symmetry was looked for, except any that an order of spins or orbitals brings, so the crystal may be unstable against one.", "The hull is built from a list of measured and predicted phases of these elements, in the same method. Most of those were relaxed by a learned potential and then loosely by DFT, which in a few left the potential's cell as it was.", "A label such as Ba1 counts that element's sites, in the structure's order.", "The formation energy is relative to bcc Ba, α-rhombohedral B and O₂ molecules.", "The relaxed crystal is itself among the listed phases, one from the Materials Project.", "The gap in r²SCAN is typically 20 to 30% too narrow, by our tests."], "structure": {"cell": {"a": 8.467, "b": 5.517, "c": 12.229, "beta": 92.04}, "sites": [["Ba", "4e", 0.1164, 0.0337, 0.3661], ["Ba", "4e", 0.3793, 0.5761, 0.1531], ["B", "4e", 0.1604, 0.0334, 0.079], ["B", "4e", 0.3354, 0.5598, 0.4048], ["O", "4e", 0.1056, 0.6103, 0.6598], ["O", "4e", 0.1483, 0.2222, 0.5731], ["O", "4e", 0.2433, 0.6033, 0.4982], ["O", "4e", 0.3555, 0.1615, 0.8603], ["O", "4e", 0.3904, 0.7329, 0.8586]], "relaxed_in": "r²SCAN", "before_relaxation": {"source": "a calculated one from the Materials Project", "space_group": "P2_1/c", "cell": {"a": 8.498, "b": 5.54, "c": 12.28, "beta": 92.21}, "sites": [["Ba", "4e", 0.1154, 0.0336, 0.3661], ["Ba", "4e", 0.3798, 0.5801, 0.1529], ["B", "4e", 0.1601, 0.0357, 0.0784], ["B", "4e", 0.3344, 0.5608, 0.4048], ["O", "4e", 0.1052, 0.6072, 0.6589], ["O", "4e", 0.1495, 0.2205, 0.5728], ["O", "4e", 0.2417, 0.6014, 0.4976], ["O", "4e", 0.354, 0.1583, 0.8588], ["O", "4e", 0.3905, 0.731, 0.8608]]}}, "values": {"formation_energy_eV_per_atom": -2.974, "energy_above_hull_meV_per_atom": 4, "cohesive_energy_eV_per_atom": 6.38, "band_gap_eV": 4.62, "gap_is_direct": false, "least_direct_gap_eV": 4.66, "density_g_per_cm3": 4.38, "volume_Å3_per_atom": 15.86, "magnetic_order": "none", "dimensions_of_bonding": 3, "is_polar": false, "nearest_neighbours_Å": {"B–O": 1.35, "Ba–O": 2.6}, "neighbours": {"Ba1 and Ba2": "7 O at 2.60 to 3.05 Å [1 more O at 3.68 to 3.71 Å]", "B1 and B2": "3 O at 1.35 to 1.44 Å", "O1, O2, O4 and O5": "1 B at 1.35 to 1.36 Å and 3 Ba at 2.60 to 2.90 Å", "O3": "2 B at 1.43 and 1.44 Å (139° apart) and 2 Ba at 2.81 and 3.05 Å"}, "shortest_distances_of_other_pairs_Å": {"Ba–B": 3.11, "Ba–Ba": 3.9}, "lowest_mixture_of_other_formulas": [{"formula": "Ba3(BO3)2", "space_group": "C2/c", "share_of_atoms": 0.611, "formation_energy_eV_per_atom": -3.026, "structure_is_from": "our own calculations"}, {"formula": "BaB2O4", "space_group": "P2_1/c", "share_of_atoms": 0.389, "formation_energy_eV_per_atom": -2.903, "structure_is_from": "our own calculations"}], "energy_above_that_mixture_meV_per_atom": 4}, "notes_on_the_results": {"notes": ["Through its 7 O, Ba1 shares edges with 5 Ba and 1 B, and corners with 3 Ba and 6 B. Through its 7 O, Ba2 shares edges with 6 Ba and 2 B, and corners with 1 Ba and 4 B. Through its 3 O, B1 shares an edge with 1 Ba, and corners with 6 Ba and 1 B (B–O–B 139°). Through its 3 O, B2 shares edges with 2 Ba, and corners with 4 Ba and 1 B (B–O–B 139°).", "The BaB₂O₄ in the mixture lies 8 meV per atom below a measured form, which is in space group R3c (COD 2015570).", "Another structure of this formula, one from the Materials Project in space group P-1, lies 5 meV per atom above the crystal, which counts as a tie, and has nearly the same volume.", "No moments survive from a start with parallel spins.", "The band gap is indirect, from a point near k = (0, 0.24, 0) to Γ. At their nearest, the two edges' k-points lie 0.27 Å⁻¹ apart. The least direct gap lies at Γ. Here k is in the reciprocal axes of the conventional cell."]}, "run_times": {"relaxation_and_ground_state": ["The learned potential PET-MAD, first guess at the structure, which DFT may not use (36 atoms): 17 s on 4 vCPUs (AMD EPYC).", "r²SCAN single point, 2 runs (36 atoms): 13 s (18 k-points, spin-polarised) and 16 s (72 k-points) on 16 vCPUs (AMD EPYC).", "r²SCAN relaxation (36 atoms, 18 k-points, 6 steps): 14 s on 16 vCPUs (AMD EPYC).", "r²SCAN single point with band energies, 2 runs (36 atoms, 18 k-points): 16 s (bands at 19 k-points) and 22 s (bands at 55 k-points) on 16 vCPUs (AMD EPYC).", "Together these used 23 vCPU-minutes."]}}